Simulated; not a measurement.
{"material": "amorphous Sb₄₃Ge₂₂Te₃₅", "nominal_atomic_percent": {"Ge": 22.0, "Sb": 43.0, "Te": 35.0}, "how_its_cells_were_made": "A learned potential (a NEP) cooled 6 melts of about 100 atoms (starting temperature 1200 K) at 0.7 to 2.1 K/ps, under 0.3 GPa, and another, PET-MAD, annealed them. VASP, in r²SCAN+rVV10 without spin, then relaxed each glass's atoms and volume at 0 K. The melts were cooled under a load, which was chosen to bring six trial glasses near their measured densities. So fast a quench leaves more disorder than a real glass has, and the composition may really crystallise or unmix.", "cell": "Number 1 of 6. One cell's values scatter about the glass's.", "atoms_in_the_cell": {"Ge": 22, "Sb": 42, "Te": 34}, "structure": {"method": "A learned potential's quench, last relaxed in r²SCAN+rVV10 by our DFT code.", "cubic_cell_side_angstrom": 14.744, "positions_angstrom": {"Ge": [[10.36, 14.33, 2.58], [7.77, 5.91, 12.79], [8.44, 14.59, 11.7], [14.43, 1.94, 8.34], [12.16, 1.35, 7.54], [10.71, 0.62, 11.24], [10.9, 2.29, 9.46], [2.22, 2.32, 5.27], [13.37, 12.95, 12.36], [9.76, 0.43, 0.32], [2.23, 0.58, 14.58], [7.41, 13.87, 9.59], [10.24, 0.9, 4.72], [14.7, 7.67, 7.82], [1.99, 13.62, 7.24], [10.75, 11.12, 0.91], [11.47, 1.31, 13.52], [4.4, 2.08, 12.62], [13.64, 0.23, 13.74], [9.16, 3.96, 12.19], [4.66, 6.62, 4.17], [5.38, 7.67, 0.58]], "Sb": [[7.17, 9.76, 10.13], [9.82, 7.65, 7.01], [4.63, 8.45, 12.84], [12.49, 9.95, 5.04], [9.45, 7.97, 13.1], [5.73, 6.38, 11.12], [11.65, 3.94, 13.45], [2.94, 10.51, 4.49], [13.74, 2.16, 2.28], [9.16, 6.97, 1.15], [14.6, 3.8, 0.07], [4.65, 0.3, 3.2], [4.8, 13.65, 9.66], [8.4, 1.09, 8.08], [7.19, 2.06, 12.47], [6.31, 13.79, 1.16], [14.46, 9.17, 11.78], [9.4, 4.54, 9.59], [0.72, 3.96, 6.95], [4.53, 8.65, 7.75], [10.16, 4.17, 1.09], [1.47, 3.57, 2.73], [1.16, 0.06, 9.56], [7.49, 1.69, 0.82], [2.55, 13.06, 3.04], [3.34, 1.95, 9.87], [0.3, 7.23, 3.41], [12.3, 4.77, 2.82], [7.35, 3.96, 5.87], [6.99, 8.05, 4.49], [13.39, 6.79, 1.06], [0.8, 1.92, 12.77], [7.6, 1.09, 5.18], [3.63, 2.24, 1.32], [1.9, 10.95, 7.21], [12.47, 6.58, 9.23], [2.82, 4.59, 8.8], [0.84, 11.24, 0.04], [4.64, 13.73, 6.76], [6.92, 3.13, 9.44], [0.24, 14.17, 1.19], [1.36, 5.44, 11.16]], "Te": [[13.91, 10.34, 7.73], [8.97, 13.02, 13.73], [8.57, 11.72, 8.78], [4.29, 1.81, 7.11], [3.5, 11.31, 0.91], [3.28, 6.89, 1.94], [8.29, 12.85, 3.19], [12.3, 12.58, 2.59], [6.82, 9.43, 1.86], [7.34, 9.94, 13.0], [12.13, 13.43, 10.14], [12.92, 6.75, 12.01], [0.23, 10.02, 3.17], [8.8, 5.76, 4.13], [10.8, 8.9, 9.35], [3.67, 5.45, 12.88], [11.55, 3.03, 5.63], [4.32, 14.26, 13.28], [1.11, 12.15, 12.01], [1.18, 8.41, 14.04], [2.8, 7.27, 5.92], [12.81, 7.14, 5.46], [6.84, 6.93, 7.44], [0.69, 0.05, 5.3], [12.27, 10.77, 13.39], [6.64, 5.35, 0.41], [5.53, 10.65, 6.04], [4.61, 11.0, 10.43], [9.59, 9.97, 5.51], [11.21, 13.89, 6.47], [13.34, 3.27, 10.32], [5.1, 4.04, 4.18], [1.82, 8.02, 10.09], [11.45, 8.7, 2.1]]}}, "density": {"method": "The volume that VASP's r²SCAN+rVV10 gave after the learned potential's quench.", "known_error": "It was about 4% under the measured density in 32 chalcogenide glasses and films.", "g_per_cm3": 5.73}, "thermal_conductivity": {"method": "Calculated by the harmonic theory of Allen and Feldman, in r²SCAN+rVV10 without spin, by our plane-wave PAW DFT code. That relaxed the cell's atoms again at its volume, to 0.003 eV/Å, and found its force constants by perturbation theory, at 300 eV and Γ. They were interpolated to 4×4×4 wavevectors. The long-ranged forces of the Born charges are left out in this cell, where the filled and empty levels at that k-point, which may be a defect's, lie within 0.5 eV, and the levels there are smeared by 0.05 eV. A mode's diffusivity sums its couplings to the others by the heat flux, and we gave that sum's delta function a Gaussian's standard deviation of 0.3 meV, which is four spacings of the lower half of the modes. The modes have Bose–Einstein statistics, and the structure is frozen at every temperature. Anharmonicity, the long free paths of sound waves, any electrons' heat and a film's interfaces are left out.", "known_error": "It usually reads low, and it failed its check on changes. For about 35 chalcogenide glasses and films at room temperature, it gave a median of about 0.75 of the measured value, and 0.6 to 1.15 for eight in ten. Most bulk selenides read about 0.7, as did Ge₂Sb₂Te₅, the best-measured film, while one laboratory's films and two Te-rich glasses mostly read high. It followed the changes among bulk Ge–Ga–Se glasses, but among like tellurides it did worse than assuming none. Other temperatures are unchecked, and many such glasses soften or crystallise below 600 K.", "at_300_k_w_per_m_k": 0.153, "along_x_y_and_z_at_300_k_w_per_m_k": [0.158, 0.144, 0.157], "by_temperature_w_per_m_k": {"100 K": 0.143, "150 K": 0.149, "200 K": 0.151, "250 K": 0.152, "300 K": 0.153, "400 K": 0.153, "500 K": 0.154, "600 K": 0.154}}, "notes_on_the_results": {"remarks": ["2 of the 6 melts showed Bragg peaks at first, and ended amorphous only when cooled again, faster."]}, "run_times": ["r²SCAN+rVV10 relaxation, perturbation theory and Allen–Feldman sums in our DFT code (98 atoms): 1,214 s on 16 vCPUs (AMD EPYC)."]}